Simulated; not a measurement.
{"material": "amorphous Si₀.₈Al₀.₂O₁.₃₈N₀.₃₅ on 4H-SiC", "family": "amorphous insulators on GaN and silicon carbide", "design": {"channel": "4H-SiC", "host": "Si", "guest": "Al", "share": 0.2, "nitrogen": 0.2}, "what": "one periodic stack of amorphous Si₀.₈Al₀.₂O₁.₃₈N₀.₃₅ and 4H-SiC(0001), with two interfaces", "formula": "Al8C120H24N16O64Si152", "method": "Quenched from the melt with the learned potential PET-MAD, and partly relaxed in r²SCAN with the channel's inner planes held. The barriers use this stack's line-up, HSE06 edges for the channel, and dielectric-dependent PBE0 edges for the vibrating glass. The channel is two mirrored halves, whose backs are capped with hydrogen and face each other across a gap.", "check_against_measurements": {"summary": "Barriers for holes were compared with 18 photoemission values from three groups, mostly of simple oxides on GaN. A change of insulator within one group's values was 0.63 eV off, against 1.03 eV for predicting no change, but among the metal oxides alone it was hardly better than predicting no change. Barriers for electrons failed the same check (1.6 eV off, no better than no change), and oxynitrides, the interface's own dipole and the other properties are unchecked.", "properties": {"barrier for holes": {"bar": "missed, with an error in a change of 0.63 eV, where 0.5 was allowed and predicting no change gives 1.03", "least_change_taken_as_resolved": "0.65 eV"}}, "failed": {"barrier for electrons": "an error in a change of 1.63 eV, against a bar of 0.50 and 1.60 for predicting no change"}}, "known_limit": "Against 12 measured cases on GaN and SiC, ten of this method's conduction edges were within about 0.8 eV, as often high as low. MgO's was about 3 eV too low, and that of an oxide of Al and Ti 1.5 eV too high. So a change in the barrier for electrons between insulators was no better than predicting none.", "caveats": ["By our own rule, a cell is partly crystallised if its cations' strongest Bragg peak is over half a perfect crystal's. Glassy ones have 0.15 to 0.4 of it, and some lie between.", "The hybrid's gaps of these glasses can miss those of real films by about 2 eV either way. Silica's is 9.9 eV against a measured 8.9 (Afanas'ev and Stesmans, 2000), and MgO's barriers on GaN are 2.3 eV for holes and 0.1 for electrons, against a measured 1.2 and 2.8 (Supardan and colleagues, 2019)."], "against_photoemission": "This very pair wasn't compared. In the check's SiO₂ on 4H-SiC, the insulator's conduction edge over the channel's valence edge is 0.13 eV above one group's measured value, and the barrier for holes is 0.88 eV above one group's measured value. Nitrogen moves the valence edge, and this design may miss by another amount.", "quench_ps": 13.8, "partly_crystallised": false, "strongest_bragg_peak_of_the_cations": 0.183, "barriers_ev": {"electrons": 2.045, "holes": 2.298}, "r2scan_gap_at_one_k_point_ev": 2.03, "largest_force_left_ev_angstrom": 0.049, "structure_from_learned_potential": {"lattice_angstrom": [[9.228, 5.328, 0.0], [-9.228, 5.328, 0.0], [0.0, 0.0, 44.912]], "sites_fractional": [["Si", 0.001, 0.5029, 0.6086], ["Si", 0.1766, 0.8406, 0.6105], ["Si", 0.0077, 0.0051, 0.6097], ["Si", 0.173, 0.3392, 0.6077], ["Si", 0.3399, 0.6668, 0.6113], ["Si", 0.3364, 0.1739, 0.6104], ["Si", 0.5091, 0.5023, 0.6115], ["Si", 0.6791, 0.8352, 0.6104], ["Si", 0.5093, 0.0004, 0.6102], ["Si", 0.6656, 0.3329, 0.6084], ["Si", 0.8457, 0.6705, 0.6092], ["Si", 0.8459, 0.1753, 0.6111], ["C", 0.173, 0.6706, 0.5971], ["C", 0.3428, 0.0066, 0.5972], ["C", 0.17, 0.1708, 0.5953], ["C", 0.3426, 0.5036, 0.5964], ["C", 0.5073, 0.8328, 0.597], ["C", 0.5024, 0.3367, 0.5953], ["C", 0.6751, 0.6681, 0.5968], ["C", 0.8395, 0.0054, 0.5969], ["C", 0.6745, 0.1689, 0.5971], ["C", 0.8346, 0.5005, 0.5951], ["C", 0.0087, 0.8388, 0.5959], ["C", 0.0061, 0.3389, 0.5949], ["Si", 0.168, 0.6675, 0.5545], ["Si", 0.3351, 0.0013, 0.5546], ["Si", 0.167, 0.1672, 0.5537], ["Si", 0.3354, 0.5007, 0.5542], ["Si", 0.5011, 0.8328, 0.5545], ["Si", 0.4999, 0.3341, 0.5538], ["Si", 0.6677, 0.6664, 0.5544], ["Si", 0.8341, 0.0011, 0.5543], ["Si", 0.6681, 0.1668, 0.5543], ["Si", 0.8331, 0.5001, 0.5535], ["Si", 0.0016, 0.8343, 0.554], ["Si", 0.0006, 0.334, 0.5535], ["C", 0.1667, 0.5, 0.5402], ["C", 0.3333, 0.8333, 0.5402], ["C", 0.1667, 1.0, 0.5402], ["C", 0.3333, 0.3333, 0.5402], ["C", 0.5, 0.6667, 0.5402], ["C", 0.5, 0.1667, 0.5402], ["C", 0.6667, 0.5, 0.5402], ["C", 0.8333, 0.8333, 0.5402], ["C", 0.6667, 1.0, 0.5402], ["C", 0.8333, 0.3333, 0.5402], ["C", 0.0, 0.6667, 0.5402], ["C", 0.0, 0.1667, 0.5402], ["Si", 0.1667, 0.5, 0.4981], ["Si", 0.3333, 0.8333, 0.4981], ["Si", 0.1667, 1.0, 0.4981], ["Si", 0.3333, 0.3333, 0.4981], ["Si", 0.5, 0.6667, 0.4981], ["Si", 0.5, 0.1667, 0.4981], ["Si", 0.6667, 0.5, 0.4981], ["Si", 0.8333, 0.8333, 0.4981], ["Si", 0.6667, 1.0, 0.4981], ["Si", 0.8333, 0.3333, 0.4981], ["Si", 0.0, 0.6667, 0.4981], ["Si", 0.0, 0.1667, 0.4981], ["C", 0.1667, 0.6667, 0.484], ["C", 0.3333, 0.0, 0.484], ["C", 0.1667, 0.1667, 0.484], ["C", 0.3333, 0.5, 0.484], ["C", 0.5, 0.8333, 0.484], ["C", 0.5, 0.3333, 0.484], ["C", 0.6667, 0.6667, 0.484], ["C", 0.8333, 0.0, 0.484], ["C", 0.6667, 0.1667, 0.484], ["C", 0.8333, 0.5, 0.484], ["C", 0.0, 0.8333, 0.484], ["C", 0.0, 0.3333, 0.484], ["Si", 0.1667, 0.6667, 0.442], ["Si", 0.3333, 0.0, 0.442], ["Si", 0.1667, 0.1667, 0.442], ["Si", 0.3333, 0.5, 0.442], ["Si", 0.5, 0.8333, 0.442], ["Si", 0.5, 0.3333, 0.442], ["Si", 0.6667, 0.6667, 0.442], ["Si", 0.8333, 0.0, 0.442], ["Si", 0.6667, 0.1667, 0.442], ["Si", 0.8333, 0.5, 0.442], ["Si", 0.0, 0.8333, 0.442], ["Si", 0.0, 0.3333, 0.442], ["C", 1.0, 0.5, 0.4281], ["C", 0.1667, 0.8333, 0.4281], ["C", 0.0, 0.0, 0.4281], ["C", 0.1667, 0.3333, 0.4281], ["C", 0.3333, 0.6667, 0.4281], ["C", 0.3333, 0.1667, 0.4281], ["C", 0.5, 0.5, 0.4281], ["C", 0.6667, 0.8333, 0.4281], ["C", 0.5, 1.0, 0.4281], ["C", 0.6667, 0.3333, 0.4281], ["C", 0.8333, 0.6667, 0.4281], ["C", 0.8333, 0.1667, 0.4281], ["Si", 1.0, 0.5, 0.3859], ["Si", 0.1667, 0.8333, 0.3859], ["Si", 0.0, 0.0, 0.3859], ["Si", 0.1667, 0.3333, 0.3859], ["Si", 0.3333, 0.6667, 0.3859], ["Si", 0.3333, 0.1667, 0.3859], ["Si", 0.5, 0.5, 0.3859], ["Si", 0.6667, 0.8333, 0.3859], ["Si", 0.5, 1.0, 0.3859], ["Si", 0.6667, 0.3333, 0.3859], ["Si", 0.8333, 0.6667, 0.3859], ["Si", 0.8333, 0.1667, 0.3859], ["C", 0.1667, 0.6667, 0.3719], ["C", 0.3333, 0.0, 0.3719], ["C", 0.1667, 0.1667, 0.3719], ["C", 0.3333, 0.5, 0.3719], ["C", 0.5, 0.8333, 0.3719], ["C", 0.5, 0.3333, 0.3719], ["C", 0.6667, 0.6667, 0.3719], ["C", 0.8333, 0.0, 0.3719], ["C", 0.6667, 0.1667, 0.3719], ["C", 0.8333, 0.5, 0.3719], ["C", 0.0, 0.8333, 0.3719], ["C", 0.0, 0.3333, 0.3719], ["H", 0.1667, 0.6667, 0.3481], ["H", 0.3333, 0.0, 0.3481], ["H", 0.1667, 0.1667, 0.3481], ["H", 0.3333, 0.5, 0.3481], ["H", 0.5, 0.8333, 0.3481], ["H", 0.5, 0.3333, 0.3481], ["H", 0.6667, 0.6667, 0.3481], ["H", 0.8333, 0.0, 0.3481], ["H", 0.6667, 0.1667, 0.3481], ["H", 0.8333, 0.5, 0.3481], ["H", 0.0, 0.8333, 0.3481], ["H", 0.0, 0.3333, 0.3481], ["Si", 0.0009, 0.5049, 1.0], ["Si", 0.1547, 0.8389, 0.9983], ["Si", 0.9843, 0.9962, 0.9992], ["Si", 0.1589, 0.3321, 0.9994], ["Si", 0.3325, 0.6755, 0.997], ["Si", 0.3343, 0.1771, 0.9984], ["Si", 0.4912, 0.5043, 0.0001], ["Si", 0.6605, 0.8303, 0.0022], ["Si", 0.4905, 0.0028, 1.0], ["Si", 0.6642, 0.3369, 0.0013], ["Si", 0.8215, 0.6626, 0.9989], ["Si", 0.8285, 0.1666, 0.0008], ["C", 0.1658, 0.6742, 0.0124], ["C", 0.3264, 0.0043, 0.013], ["C", 0.16, 0.165, 0.0126], ["C", 0.3246, 0.5035, 0.0131], ["C", 0.4962, 0.8382, 0.014], ["C", 0.4977, 0.3396, 0.0143], ["C", 0.6608, 0.6647, 0.0147], ["C", 0.8255, 0.0006, 0.0154], ["C", 0.6606, 0.1674, 0.0135], ["C", 0.8323, 0.5033, 0.0137], ["C", 0.9874, 0.8303, 0.0136], ["C", 0.9949, 0.3351, 0.014], ["Si", 0.1672, 0.6684, 0.0552], ["Si", 0.3318, 0.0006, 0.0555], ["Si", 0.1657, 0.166, 0.0552], ["Si", 0.3315, 0.5008, 0.0555], ["Si", 0.499, 0.8342, 0.056], ["Si", 0.4992, 0.3343, 0.0561], ["Si", 0.6663, 0.666, 0.0564], ["Si", 0.8324, 0.0002, 0.0566], ["Si", 0.6654, 0.1662, 0.056], ["Si", 0.8337, 0.5015, 0.056], ["Si", 0.9976, 0.8324, 0.0557], ["Si", 0.9996, 0.3338, 0.0561], ["C", 0.1667, 0.5, 0.07], ["C", 0.3333, 0.8333, 0.07], ["C", 0.1667, 1.0, 0.07], ["C", 0.3333, 0.3333, 0.07], ["C", 0.5, 0.6667, 0.07], ["C", 0.5, 0.1667, 0.07], ["C", 0.6667, 0.5, 0.07], ["C", 0.8333, 0.8333, 0.07], ["C", 0.6667, 1.0, 0.07], ["C", 0.8333, 0.3333, 0.07], ["C", 0.0, 0.6667, 0.07], ["C", 0.0, 0.1667, 0.07], ["Si", 0.1667, 0.5, 0.1121], ["Si", 0.3333, 0.8333, 0.1121], ["Si", 0.1667, 1.0, 0.1121], ["Si", 0.3333, 0.3333, 0.1121], ["Si", 0.5, 0.6667, 0.1121], ["Si", 0.5, 0.1667, 0.1121], ["Si", 0.6667, 0.5, 0.1121], ["Si", 0.8333, 0.8333, 0.1121], ["Si", 0.6667, 1.0, 0.1121], ["Si", 0.8333, 0.3333, 0.1121], ["Si", 0.0, 0.6667, 0.1121], ["Si", 0.0, 0.1667, 0.1121], ["C", 0.1667, 0.6667, 0.1262], ["C", 0.3333, 0.0, 0.1262], ["C", 0.1667, 0.1667, 0.1262], ["C", 0.3333, 0.5, 0.1262], ["C", 0.5, 0.8333, 0.1262], ["C", 0.5, 0.3333, 0.1262], ["C", 0.6667, 0.6667, 0.1262], ["C", 0.8333, 0.0, 0.1262], ["C", 0.6667, 0.1667, 0.1262], ["C", 0.8333, 0.5, 0.1262], ["C", 0.0, 0.8333, 0.1262], ["C", 0.0, 0.3333, 0.1262], ["Si", 0.1667, 0.6667, 0.1682], ["Si", 0.3333, 0.0, 0.1682], ["Si", 0.1667, 0.1667, 0.1682], ["Si", 0.3333, 0.5, 0.1682], ["Si", 0.5, 0.8333, 0.1682], ["Si", 0.5, 0.3333, 0.1682], ["Si", 0.6667, 0.6667, 0.1682], ["Si", 0.8333, 0.0, 0.1682], ["Si", 0.6667, 0.1667, 0.1682], ["Si", 0.8333, 0.5, 0.1682], ["Si", 0.0, 0.8333, 0.1682], ["Si", 0.0, 0.3333, 0.1682], ["C", 1.0, 0.5, 0.1821], ["C", 0.1667, 0.8333, 0.1821], ["C", 0.0, 0.0, 0.1821], ["C", 0.1667, 0.3333, 0.1821], ["C", 0.3333, 0.6667, 0.1821], ["C", 0.3333, 0.1667, 0.1821], ["C", 0.5, 0.5, 0.1821], ["C", 0.6667, 0.8333, 0.1821], ["C", 0.5, 1.0, 0.1821], ["C", 0.6667, 0.3333, 0.1821], ["C", 0.8333, 0.6667, 0.1821], ["C", 0.8333, 0.1667, 0.1821], ["Si", 1.0, 0.5, 0.2242], ["Si", 0.1667, 0.8333, 0.2242], ["Si", 0.0, 0.0, 0.2242], ["Si", 0.1667, 0.3333, 0.2242], ["Si", 0.3333, 0.6667, 0.2242], ["Si", 0.3333, 0.1667, 0.2242], ["Si", 0.5, 0.5, 0.2242], ["Si", 0.6667, 0.8333, 0.2242], ["Si", 0.5, 1.0, 0.2242], ["Si", 0.6667, 0.3333, 0.2242], ["Si", 0.8333, 0.6667, 0.2242], ["Si", 0.8333, 0.1667, 0.2242], ["C", 0.1667, 0.6667, 0.2383], ["C", 0.3333, 0.0, 0.2383], ["C", 0.1667, 0.1667, 0.2383], ["C", 0.3333, 0.5, 0.2383], ["C", 0.5, 0.8333, 0.2383], ["C", 0.5, 0.3333, 0.2383], ["C", 0.6667, 0.6667, 0.2383], ["C", 0.8333, 0.0, 0.2383], ["C", 0.6667, 0.1667, 0.2383], ["C", 0.8333, 0.5, 0.2383], ["C", 0.0, 0.8333, 0.2383], ["C", 0.0, 0.3333, 0.2383], ["H", 0.1667, 0.6667, 0.2621], ["H", 0.3333, 0.0, 0.2621], ["H", 0.1667, 0.1667, 0.2621], ["H", 0.3333, 0.5, 0.2621], ["H", 0.5, 0.8333, 0.2621], ["H", 0.5, 0.3333, 0.2621], ["H", 0.6667, 0.6667, 0.2621], ["H", 0.8333, 0.0, 0.2621], ["H", 0.6667, 0.1667, 0.2621], ["H", 0.8333, 0.5, 0.2621], ["H", 0.0, 0.8333, 0.2621], ["H", 0.0, 0.3333, 0.2621], ["N", 0.9844, 0.4863, 0.6467], ["Si", 0.7254, 0.8397, 0.6823], ["O", 0.0809, 0.659, 0.9115], ["O", 0.9656, 0.8573, 0.9112], ["O", 0.0689, 0.4083, 0.6939], ["O", 0.4065, 0.8791, 0.8193], ["O", 0.6488, 0.4917, 0.7372], ["O", 0.6397, 0.323, 0.6444], ["N", 0.3485, 0.4663, 0.7031], ["O", 0.2896, 0.0249, 0.9081], ["O", 0.5863, 0.2146, 0.7387], ["N", 0.5287, 0.8732, 0.8659], ["O", 0.1973, 0.1879, 0.8042], ["Si", 0.4243, 0.3536, 0.9399], ["O", 0.5617, 0.5731, 0.8047], ["Si", 0.1196, 0.1764, 0.8358], ["O", 0.2923, 0.6645, 0.7201], ["O", 0.7098, 0.8283, 0.6463], ["Si", 0.6092, 0.4158, 0.6691], ["O", 0.1453, 0.6817, 0.7621], ["O", 0.2948, 0.3337, 0.917], ["Si", 0.1341, 0.3007, 0.9272], ["O", 0.6306, 0.3701, 0.7854], ["O", 0.5288, 0.9884, 0.6462], ["Si", 0.2057, 0.4855, 0.7171], ["Si", 0.2778, 0.1416, 0.7794], ["Si", 0.5041, 0.9366, 0.6801], ["O", 0.8631, 0.824, 0.8209], ["O", 0.8754, 0.6691, 0.6452], ["N", 0.8075, 0.6545, 0.9557], ["O", 0.8689, 0.9825, 0.6929], ["Si", 0.6212, 0.6201, 0.9378], ["Al", 0.9897, 0.0046, 0.8901], ["O", 0.3241, 0.1916, 0.6455], ["Al", 0.5745, 0.7287, 0.7886], ["O", 0.619, 0.0498, 0.7043], ["O", 0.0959, 0.9339, 0.6941], ["Si", 0.7482, 0.6811, 0.7365], ["O", 0.1745, 0.9887, 0.763], ["Si", 0.9254, 0.5819, 0.6683], ["N", 0.4835, 0.5093, 0.9623], ["Si", 0.3517, 0.7906, 0.851], ["O", 0.8337, 0.1562, 0.9646], ["Si", 0.4927, 0.0469, 0.726], ["O", 0.2923, 0.6218, 0.8422], ["O", 0.8723, 0.4339, 0.7566], ["Si", 0.0405, 0.4963, 0.7695], ["Si", 0.0161, 0.5042, 0.9281], ["N", 0.67, 0.9014, 0.8118], ["Si", 0.3259, 0.7446, 0.7531], ["O", 0.1033, 0.4284, 0.9162], ["Si", 0.8172, 0.9368, 0.8317], ["O", 0.3573, 0.7082, 0.9611], ["O", 0.1464, 0.3193, 0.9635], ["Si", 0.1322, 0.4807, 0.8375], ["O", 0.4002, 0.125, 0.7977], ["O", 0.3504, 0.6592, 0.6476], ["O", 0.4083, 0.0959, 0.8568], ["O", 0.1216, 0.4317, 0.749], ["Al", 0.446, 0.39, 0.7273], ["O", 0.0122, 0.5124, 0.9639], ["O", 0.053, 0.7608, 0.8067], ["O", 0.9076, 0.7272, 0.747], ["Si", 0.7365, 0.4604, 0.9383], ["Si", 0.1824, 0.8557, 0.6828], ["N", 0.6868, 0.9712, 0.9218], ["Al", 0.3104, 0.3054, 0.6727], ["O", 0.6664, 0.7441, 0.7549], ["O", 0.6006, 0.7062, 0.9089], ["O", 0.8843, 0.2028, 0.6478], ["O", 0.0141, 0.0073, 0.6455], ["O", 0.845, 0.4309, 0.9186], ["Si", 0.9202, 0.714, 0.8287], ["N", 0.5151, 0.4992, 0.6514], ["O", 0.9452, 0.1013, 0.8289], ["Si", 0.0686, 0.6735, 0.8759], ["O", 0.0599, 0.6847, 0.6901], ["Si", 0.6468, 0.8648, 0.8914], ["O", 0.7696, 0.4879, 0.6859], ["O", 0.1506, 0.341, 0.8444], ["N", 0.1355, 0.0634, 0.862], ["O", 0.4208, 0.9223, 0.7515], ["Si", 0.4956, 0.1794, 0.8279], ["Al", 0.064, 0.8065, 0.7696], ["Si", 0.9742, 0.8394, 0.9463], ["O", 0.1924, 0.852, 0.6466], ["N", 0.3624, 0.1957, 0.9604], ["Al", 0.3118, 0.0145, 0.9453], ["O", 0.1672, 0.355, 0.645], ["Al", 0.4422, 0.6083, 0.6732], ["O", 0.5376, 0.3446, 0.8361], ["Si", 0.0222, 0.3577, 0.6601], ["O", 0.4707, 0.9911, 0.962], ["N", 0.9918, 0.1418, 0.915], ["Si", 0.5752, 0.9659, 0.8298], ["Si", 0.2563, 0.0025, 0.8731], ["O", 0.683, 0.3456, 0.9654], ["O", 0.7945, 0.5548, 0.8205], ["O", 0.7202, 0.7057, 0.7005], ["Si", 0.6264, 0.4716, 0.8124], ["O", 0.0608, 0.4683, 0.8037], ["N", 0.9343, 0.9641, 0.9621], ["Si", 0.0345, 0.0335, 0.6812], ["O", 0.7995, 0.9172, 0.8701], ["O", 0.3483, 0.269, 0.7542], ["Al", 0.526, 0.862, 0.9486], ["O", 0.1455, 0.1941, 0.6907], ["O", 0.6386, 0.8028, 0.9661], ["Si", 0.8544, 0.0524, 0.9404], ["O", 0.945, 0.7068, 0.8639], ["N", 0.5937, 0.4533, 0.9208], ["O", 0.6267, 0.138, 0.8262], ["N", 0.2242, 0.8236, 0.8655], ["N", 0.3597, 0.9423, 0.6961], ["O", 0.0365, 0.5206, 0.8598], ["N", 0.1371, 0.8641, 0.9609], ["Si", 0.6964, 0.3735, 0.754], ["O", 0.5507, 0.8038, 0.6868], ["O", 0.4793, 0.3199, 0.6933], ["O", 0.4022, 0.6879, 0.7749]]}, "structure_after_r2scan": {"lattice_angstrom": [[9.228, 5.328, 0.0], [-9.228, 5.328, 0.0], [0.0, 0.0, 44.912]], "sites_fractional": [["Si", 0.0004, 0.4997, 0.6089], ["Si", 0.1763, 0.8375, 0.6108], ["Si", 0.007, 0.0018, 0.6099], ["Si", 0.1724, 0.3361, 0.6079], ["Si", 0.3395, 0.664, 0.6117], ["Si", 0.3357, 0.1707, 0.6104], ["Si", 0.5087, 0.4995, 0.6116], ["Si", 0.6787, 0.8323, 0.6108], ["Si", 0.5092, 0.9977, 0.6106], ["Si", 0.665, 0.33, 0.6085], ["Si", 0.8457, 0.668, 0.6094], ["Si", 0.8449, 0.1717, 0.6112], ["C", 0.1725, 0.6678, 0.5973], ["C", 0.3426, 0.0038, 0.5975], ["C", 0.1692, 0.168, 0.5954], ["C", 0.3418, 0.5008, 0.5966], ["C", 0.507, 0.8304, 0.5972], ["C", 0.502, 0.3339, 0.5953], ["C", 0.675, 0.6659, 0.597], ["C", 0.839, 0.0023, 0.5971], ["C", 0.674, 0.1663, 0.5973], ["C", 0.8342, 0.4979, 0.5952], ["C", 0.0087, 0.8364, 0.5961], ["C", 0.0057, 0.336, 0.5951], ["Si", 0.168, 0.667, 0.5546], ["Si", 0.3351, 0.0009, 0.5547], ["Si", 0.1668, 0.1667, 0.5538], ["Si", 0.3354, 0.5003, 0.5543], ["Si", 0.5011, 0.8323, 0.5546], ["Si", 0.4998, 0.3338, 0.5539], ["Si", 0.6677, 0.6659, 0.5545], ["Si", 0.834, 0.0006, 0.5545], ["Si", 0.6681, 0.1663, 0.5544], ["Si", 0.833, 0.4996, 0.5537], ["Si", 0.0017, 0.834, 0.5541], ["Si", 0.0005, 0.3335, 0.5536], ["C", 0.1667, 0.5, 0.5402], ["C", 0.3333, 0.8333, 0.5402], ["C", 0.1667, 1.0, 0.5402], ["C", 0.3333, 0.3333, 0.5402], ["C", 0.5, 0.6667, 0.5402], ["C", 0.5, 0.1667, 0.5402], ["C", 0.6667, 0.5, 0.5402], ["C", 0.8333, 0.8333, 0.5402], ["C", 0.6667, 1.0, 0.5402], ["C", 0.8333, 0.3333, 0.5402], ["C", 0.0, 0.6667, 0.5402], ["C", 0.0, 0.1667, 0.5402], ["Si", 0.1667, 0.5, 0.4981], ["Si", 0.3333, 0.8333, 0.4981], ["Si", 0.1667, 1.0, 0.4981], ["Si", 0.3333, 0.3333, 0.4981], ["Si", 0.5, 0.6667, 0.4981], ["Si", 0.5, 0.1667, 0.4981], ["Si", 0.6667, 0.5, 0.4981], ["Si", 0.8333, 0.8333, 0.4981], ["Si", 0.6667, 1.0, 0.4981], ["Si", 0.8333, 0.3333, 0.4981], ["Si", 0.0, 0.6667, 0.4981], ["Si", 0.0, 0.1667, 0.4981], ["C", 0.1667, 0.6667, 0.484], ["C", 0.3333, 0.0, 0.484], ["C", 0.1667, 0.1667, 0.484], ["C", 0.3333, 0.5, 0.484], ["C", 0.5, 0.8333, 0.484], ["C", 0.5, 0.3333, 0.484], ["C", 0.6667, 0.6667, 0.484], ["C", 0.8333, 0.0, 0.484], ["C", 0.6667, 0.1667, 0.484], ["C", 0.8333, 0.5, 0.484], ["C", 0.0, 0.8333, 0.484], ["C", 0.0, 0.3333, 0.484], ["Si", 0.1667, 0.6667, 0.442], ["Si", 0.3333, 0.0, 0.442], ["Si", 0.1667, 0.1667, 0.442], ["Si", 0.3333, 0.5, 0.442], ["Si", 0.5, 0.8333, 0.442], ["Si", 0.5, 0.3333, 0.442], ["Si", 0.6667, 0.6667, 0.442], ["Si", 0.8333, 0.0, 0.442], ["Si", 0.6667, 0.1667, 0.442], ["Si", 0.8333, 0.5, 0.442], ["Si", 0.0, 0.8333, 0.442], ["Si", 0.0, 0.3333, 0.442], ["C", 1.0, 0.5, 0.4281], ["C", 0.1667, 0.8333, 0.4281], ["C", 0.0, 0.0, 0.4281], ["C", 0.1667, 0.3333, 0.4281], ["C", 0.3333, 0.6667, 0.4281], ["C", 0.3333, 0.1667, 0.4281], ["C", 0.5, 0.5, 0.4281], ["C", 0.6667, 0.8333, 0.4281], ["C", 0.5, 1.0, 0.4281], ["C", 0.6667, 0.3333, 0.4281], ["C", 0.8333, 0.6667, 0.4281], ["C", 0.8333, 0.1667, 0.4281], ["Si", 1.0, 0.5, 0.3859], ["Si", 0.1667, 0.8333, 0.3859], ["Si", 0.0, 0.0, 0.3859], ["Si", 0.1667, 0.3333, 0.3859], ["Si", 0.3333, 0.6667, 0.3859], ["Si", 0.3333, 0.1667, 0.3859], ["Si", 0.5, 0.5, 0.3859], ["Si", 0.6667, 0.8333, 0.3859], ["Si", 0.5, 1.0, 0.3859], ["Si", 0.6667, 0.3333, 0.3859], ["Si", 0.8333, 0.6667, 0.3859], ["Si", 0.8333, 0.1667, 0.3859], ["C", 0.1667, 0.6667, 0.3719], ["C", 0.3333, 0.0, 0.3719], ["C", 0.1667, 0.1667, 0.3719], ["C", 0.3333, 0.5, 0.3719], ["C", 0.5, 0.8333, 0.3719], ["C", 0.5, 0.3333, 0.3719], ["C", 0.6667, 0.6667, 0.3719], ["C", 0.8333, 0.0, 0.3719], ["C", 0.6667, 0.1667, 0.3719], ["C", 0.8333, 0.5, 0.3719], ["C", 0.0, 0.8333, 0.3719], ["C", 0.0, 0.3333, 0.3719], ["H", 0.1667, 0.6667, 0.3481], ["H", 0.3333, 0.0, 0.3481], ["H", 0.1667, 0.1667, 0.3481], ["H", 0.3333, 0.5, 0.3481], ["H", 0.5, 0.8333, 0.3481], ["H", 0.5, 0.3333, 0.3481], ["H", 0.6667, 0.6667, 0.3481], ["H", 0.8333, 0.0, 0.3481], ["H", 0.6667, 0.1667, 0.3481], ["H", 0.8333, 0.5, 0.3481], ["H", 0.0, 0.8333, 0.3481], ["H", 0.0, 0.3333, 0.3481], ["Si", 0.9997, 0.5009, 0.0003], ["Si", 0.1539, 0.8347, 0.9987], ["Si", 0.984, 0.9929, 0.9995], ["Si", 0.1581, 0.3283, 0.9996], ["Si", 0.3312, 0.6714, 0.9974], ["Si", 0.3336, 0.1731, 0.9986], ["Si", 0.4907, 0.5006, 0.0002], ["Si", 0.66, 0.8282, 0.0026], ["Si", 0.4899, 0.9991, 0.0003], ["Si", 0.6637, 0.3329, 0.0015], ["Si", 0.8208, 0.6593, 0.9993], ["Si", 0.8277, 0.1627, 0.0008], ["C", 0.1644, 0.6703, 0.0126], ["C", 0.3257, 0.0008, 0.0132], ["C", 0.16, 0.1622, 0.0127], ["C", 0.3241, 0.4996, 0.013], ["C", 0.4951, 0.8349, 0.0144], ["C", 0.4976, 0.3363, 0.0143], ["C", 0.6602, 0.6622, 0.0147], ["C", 0.8254, 0.998, 0.0156], ["C", 0.6602, 0.164, 0.0135], ["C", 0.8316, 0.5, 0.0138], ["C", 0.9872, 0.8276, 0.0138], ["C", 0.9943, 0.3318, 0.0139], ["Si", 0.1671, 0.6677, 0.0552], ["Si", 0.3317, 0.0, 0.0555], ["Si", 0.1655, 0.1653, 0.0553], ["Si", 0.3312, 0.5001, 0.0554], ["Si", 0.4988, 0.8338, 0.0561], ["Si", 0.4992, 0.3338, 0.056], ["Si", 0.6662, 0.6654, 0.0564], ["Si", 0.8324, 0.9998, 0.0566], ["Si", 0.6653, 0.1655, 0.056], ["Si", 0.8335, 0.501, 0.056], ["Si", 0.9973, 0.8317, 0.0558], ["Si", 0.9993, 0.3331, 0.0559], ["C", 0.1667, 0.5, 0.07], ["C", 0.3333, 0.8333, 0.07], ["C", 0.1667, 1.0, 0.07], ["C", 0.3333, 0.3333, 0.07], ["C", 0.5, 0.6667, 0.07], ["C", 0.5, 0.1667, 0.07], ["C", 0.6667, 0.5, 0.07], ["C", 0.8333, 0.8333, 0.07], ["C", 0.6667, 1.0, 0.07], ["C", 0.8333, 0.3333, 0.07], ["C", 0.0, 0.6667, 0.07], ["C", 0.0, 0.1667, 0.07], ["Si", 0.1667, 0.5, 0.1121], ["Si", 0.3333, 0.8333, 0.1121], ["Si", 0.1667, 1.0, 0.1121], ["Si", 0.3333, 0.3333, 0.1121], ["Si", 0.5, 0.6667, 0.1121], ["Si", 0.5, 0.1667, 0.1121], ["Si", 0.6667, 0.5, 0.1121], ["Si", 0.8333, 0.8333, 0.1121], ["Si", 0.6667, 1.0, 0.1121], ["Si", 0.8333, 0.3333, 0.1121], ["Si", 0.0, 0.6667, 0.1121], ["Si", 0.0, 0.1667, 0.1121], ["C", 0.1667, 0.6667, 0.1262], ["C", 0.3333, 0.0, 0.1262], ["C", 0.1667, 0.1667, 0.1262], ["C", 0.3333, 0.5, 0.1262], ["C", 0.5, 0.8333, 0.1262], ["C", 0.5, 0.3333, 0.1262], ["C", 0.6667, 0.6667, 0.1262], ["C", 0.8333, 0.0, 0.1262], ["C", 0.6667, 0.1667, 0.1262], ["C", 0.8333, 0.5, 0.1262], ["C", 0.0, 0.8333, 0.1262], ["C", 0.0, 0.3333, 0.1262], ["Si", 0.1667, 0.6667, 0.1682], ["Si", 0.3333, 0.0, 0.1682], ["Si", 0.1667, 0.1667, 0.1682], ["Si", 0.3333, 0.5, 0.1682], ["Si", 0.5, 0.8333, 0.1682], ["Si", 0.5, 0.3333, 0.1682], ["Si", 0.6667, 0.6667, 0.1682], ["Si", 0.8333, 0.0, 0.1682], ["Si", 0.6667, 0.1667, 0.1682], ["Si", 0.8333, 0.5, 0.1682], ["Si", 0.0, 0.8333, 0.1682], ["Si", 0.0, 0.3333, 0.1682], ["C", 1.0, 0.5, 0.1821], ["C", 0.1667, 0.8333, 0.1821], ["C", 0.0, 0.0, 0.1821], ["C", 0.1667, 0.3333, 0.1821], ["C", 0.3333, 0.6667, 0.1821], ["C", 0.3333, 0.1667, 0.1821], ["C", 0.5, 0.5, 0.1821], ["C", 0.6667, 0.8333, 0.1821], ["C", 0.5, 1.0, 0.1821], ["C", 0.6667, 0.3333, 0.1821], ["C", 0.8333, 0.6667, 0.1821], ["C", 0.8333, 0.1667, 0.1821], ["Si", 1.0, 0.5, 0.2242], ["Si", 0.1667, 0.8333, 0.2242], ["Si", 0.0, 0.0, 0.2242], ["Si", 0.1667, 0.3333, 0.2242], ["Si", 0.3333, 0.6667, 0.2242], ["Si", 0.3333, 0.1667, 0.2242], ["Si", 0.5, 0.5, 0.2242], ["Si", 0.6667, 0.8333, 0.2242], ["Si", 0.5, 1.0, 0.2242], ["Si", 0.6667, 0.3333, 0.2242], ["Si", 0.8333, 0.6667, 0.2242], ["Si", 0.8333, 0.1667, 0.2242], ["C", 0.1667, 0.6667, 0.2383], ["C", 0.3333, 0.0, 0.2383], ["C", 0.1667, 0.1667, 0.2383], ["C", 0.3333, 0.5, 0.2383], ["C", 0.5, 0.8333, 0.2383], ["C", 0.5, 0.3333, 0.2383], ["C", 0.6667, 0.6667, 0.2383], ["C", 0.8333, 0.0, 0.2383], ["C", 0.6667, 0.1667, 0.2383], ["C", 0.8333, 0.5, 0.2383], ["C", 0.0, 0.8333, 0.2383], ["C", 0.0, 0.3333, 0.2383], ["H", 0.1667, 0.6667, 0.2621], ["H", 0.3333, 0.0, 0.2621], ["H", 0.1667, 0.1667, 0.2621], ["H", 0.3333, 0.5, 0.2621], ["H", 0.5, 0.8333, 0.2621], ["H", 0.5, 0.3333, 0.2621], ["H", 0.6667, 0.6667, 0.2621], ["H", 0.8333, 0.0, 0.2621], ["H", 0.6667, 0.1667, 0.2621], ["H", 0.8333, 0.5, 0.2621], ["H", 0.0, 0.8333, 0.2621], ["H", 0.0, 0.3333, 0.2621], ["N", 0.9823, 0.48, 0.6471], ["Si", 0.723, 0.8301, 0.6827], ["O", 0.078, 0.6482, 0.9119], ["O", 0.9638, 0.8494, 0.9114], ["O", 0.0642, 0.3969, 0.6944], ["O", 0.4017, 0.8606, 0.8194], ["O", 0.6465, 0.4779, 0.7374], ["O", 0.6374, 0.3175, 0.6444], ["N", 0.346, 0.4553, 0.7036], ["O", 0.2867, 0.0111, 0.9081], ["O", 0.5831, 0.2004, 0.7393], ["N", 0.5245, 0.8576, 0.8661], ["O", 0.1995, 0.177, 0.8045], ["Si", 0.4229, 0.3456, 0.9399], ["O", 0.5561, 0.5554, 0.8055], ["Si", 0.1171, 0.1603, 0.8357], ["O", 0.2869, 0.6514, 0.7205], ["O", 0.7087, 0.8233, 0.6467], ["Si", 0.6063, 0.4097, 0.669], ["O", 0.143, 0.6662, 0.7631], ["O", 0.2928, 0.325, 0.9172], ["Si", 0.1322, 0.2914, 0.9276], ["O", 0.6275, 0.356, 0.7857], ["O", 0.5316, 0.9855, 0.6467], ["Si", 0.2018, 0.4727, 0.7174], ["Si", 0.2756, 0.1265, 0.7795], ["Si", 0.5024, 0.9277, 0.6801], ["O", 0.8557, 0.8032, 0.822], ["O", 0.8766, 0.666, 0.6453], ["N", 0.8053, 0.6468, 0.9555], ["O", 0.8666, 0.9723, 0.6935], ["Si", 0.6231, 0.6096, 0.9376], ["Al", 0.9881, 0.9959, 0.8904], ["O", 0.3222, 0.1868, 0.6456], ["Al", 0.5702, 0.7108, 0.7892], ["O", 0.6169, 0.0379, 0.7048], ["O", 0.0955, 0.9276, 0.6943], ["Si", 0.7463, 0.6671, 0.7368], ["O", 0.1688, 0.9718, 0.7642], ["Si", 0.9232, 0.576, 0.6683], ["N", 0.4851, 0.5028, 0.9622], ["Si", 0.3475, 0.7735, 0.8513], ["O", 0.8312, 0.1481, 0.9646], ["Si", 0.49, 0.0329, 0.7265], ["O", 0.2888, 0.6043, 0.8429], ["O", 0.8695, 0.4184, 0.7574], ["Si", 0.0382, 0.4805, 0.7701], ["Si", 0.014, 0.4944, 0.9286], ["N", 0.6657, 0.8835, 0.8122], ["Si", 0.3228, 0.7297, 0.7537], ["O", 0.1027, 0.4203, 0.9168], ["Si", 0.8136, 0.92, 0.8318], ["O", 0.3562, 0.702, 0.9615], ["O", 0.145, 0.3105, 0.9637], ["Si", 0.1287, 0.4637, 0.8381], ["O", 0.3981, 0.1087, 0.7974], ["O", 0.3497, 0.6548, 0.648], ["O", 0.4034, 0.0765, 0.8567], ["O", 0.1192, 0.4164, 0.7494], ["Al", 0.443, 0.3763, 0.7275], ["O", 0.0114, 0.508, 0.9641], ["O", 0.0442, 0.7381, 0.8072], ["O", 0.9054, 0.7115, 0.7472], ["Si", 0.7345, 0.4491, 0.9381], ["Si", 0.1808, 0.8481, 0.6829], ["N", 0.6842, 0.962, 0.9216], ["Al", 0.3064, 0.2968, 0.6729], ["O", 0.6646, 0.7279, 0.7558], ["O", 0.6041, 0.6971, 0.909], ["O", 0.8825, 0.1969, 0.6479], ["O", 0.0124, 0.0016, 0.6458], ["O", 0.8433, 0.4189, 0.9188], ["Si", 0.9131, 0.6937, 0.8295], ["N", 0.5136, 0.4939, 0.6517], ["O", 0.9438, 0.0825, 0.8278], ["Si", 0.0651, 0.6574, 0.8762], ["O", 0.0573, 0.6778, 0.6903], ["Si", 0.6447, 0.8541, 0.8916], ["O", 0.7672, 0.482, 0.6857], ["O", 0.1438, 0.3225, 0.8452], ["N", 0.1326, 0.0489, 0.8622], ["O", 0.4183, 0.9076, 0.7519], ["Si", 0.4915, 0.161, 0.828], ["Al", 0.0599, 0.7892, 0.7704], ["Si", 0.9729, 0.8324, 0.9465], ["O", 0.1929, 0.8465, 0.6468], ["N", 0.3616, 0.1888, 0.9605], ["Al", 0.3103, 0.007, 0.9454], ["O", 0.1657, 0.3503, 0.6454], ["Al", 0.4378, 0.599, 0.6735], ["O", 0.5308, 0.3249, 0.8364], ["Si", 0.0196, 0.351, 0.6603], ["O", 0.4686, 0.9843, 0.9623], ["N", 0.99, 0.1328, 0.9154], ["Si", 0.5707, 0.9481, 0.8299], ["Si", 0.2522, 0.9862, 0.8733], ["O", 0.6836, 0.3384, 0.9656], ["O", 0.7871, 0.534, 0.8223], ["O", 0.7178, 0.6962, 0.7011], ["Si", 0.6205, 0.4536, 0.8131], ["O", 0.0581, 0.4505, 0.8042], ["N", 0.9315, 0.9557, 0.9624], ["Si", 0.0318, 0.0254, 0.6814], ["O", 0.7978, 0.9086, 0.8702], ["O", 0.3454, 0.2521, 0.7539], ["Al", 0.5237, 0.855, 0.949], ["O", 0.1424, 0.1859, 0.691], ["O", 0.6385, 0.8024, 0.9668], ["Si", 0.8509, 0.0427, 0.9406], ["O", 0.9401, 0.6896, 0.8648], ["N", 0.5921, 0.4422, 0.9208], ["O", 0.6226, 0.1202, 0.8264], ["N", 0.2204, 0.8071, 0.8658], ["N", 0.3577, 0.9314, 0.6965], ["O", 0.0333, 0.5042, 0.8604], ["N", 0.1354, 0.8591, 0.9613], ["Si", 0.6938, 0.3595, 0.7544], ["O", 0.5483, 0.794, 0.6873], ["O", 0.4782, 0.3114, 0.6932], ["O", 0.3992, 0.6713, 0.775]]}, "definitions": "The barrier for holes is the channel's valence edge less the insulator's, and that for electrons is the insulator's conduction edge less the channel's. By our own rule, the glass's valence edge passes over one filled level for every 20 anions, which in oxides usually puts it 0.2 to 0.7 eV under the highest, and with nitrogen can put it further. Its conduction edge passes over up to as many empty levels that are spread over fewer than ten atoms.", "run_times": ["r²SCAN and HSE06 on the channel's crystal (8 atoms): 8 s on 16 vCPUs (Intel Xeon).", "melt, quench and vibrations of the glass with PET-MAD, 6 runs (120 atoms): 2,501 to 3,074 s each on 4 vCPUs (AMD EPYC).", "r²SCAN relaxation of the glass in the DFT code, 6 runs (120 atoms): 108 to 483 s each on 16 vCPUs (AMD EPYC, Intel Xeon).", "levels of the glass in the DFT code, once with HSE06 and twice with dielectric-dependent PBE0, 6 runs (120 atoms): 172 to 740 s each on 16 vCPUs (AMD EPYC, Intel Xeon).", "melt and quench of the insulator on the channel with PET-MAD, 10 runs (288 atoms): 874 to 2,252 s each on 16 vCPUs (AMD EPYC, Intel Xeon).", "r²SCAN relaxation of the stack in the DFT code, 10 runs (384 atoms): 168 to 975 s each on 16 vCPUs (AMD EPYC, Intel Xeon)."]}